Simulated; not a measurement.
{"formula": "MgTi11O20", "space_group": "Pm", "property": "magnetic ground state among collinear orders", "method": {"name": "r²SCAN+U (U = 1.4 eV on Ti)", "program": "dft", "known_error": "On oxides and halides with a U in our tests, it told rightly whether a magnet has a net moment or is an antiferromagnet in 158 of 184, missed measured ordered moments by 0.3 μB on average, and gave an order to 10 of 11 that really have none. Its competing phases and elements may have used any of our builds. Put on one zero, their energies agreed within 0.13 meV per atom in nine of ten, but about one magnetic run in fifty ended in another state."}, "notes": ["The moments are spins alone, and a site's is that within a sphere whose radius is about 0.4 of its atom's shortest bond.", "A label such as Ti1 counts that element's sites, in the structure's order.", "A U can give moments to a compound with one d electron that really has none, as it does the metal SrVO₃, and VO₂, whose ions really pair.", "With a U, an order of the d orbitals can distort a crystal far more than it really does."], "caution": "Some of these results are doubtful; see the notes after them.", "values": {"magnetic_order": "ferrimagnetic", "kind_of_order_is_decided_in_this_method": false, "net_moment_μB_per_formula_unit": 1.0, "magnetisation_T": 0.031, "site_moments_μB": {"Ti1": -0.65, "Ti4": 0.68, "Ti3": 0.65, "Ti5": -0.66, "Ti2": -0.65, "Ti6": 0.63, "Ti14": -0.62, "Ti7": 0.63, "Ti13": 0.09, "Ti12": -0.05, "Ti9": 0.04, "Ti11": 0.59, "O21": -0.03, "O22": 0.03}, "list_of_orders_from_another_structure_or_filling": [{"order": "parallel spins", "energy_meV_per_magnetic_atom": 0}, {"order": "spins opposed in none of the Ti–Ti pairs at 3.12 Å, 1/3 at 3.16 Å, none at 3.19 Å, none at 3.23 Å, none at 3.77 Å, 1/6 at 3.81 Å and none at 3.83 Å", "energy_meV_per_magnetic_atom": 0.7}, {"order": "spins opposed in none of the Ti–Ti pairs at 3.12 Å, all at 3.16 Å, 1/4 at 3.19 Å, none at 3.23 Å, none at 3.77 Å, none at 3.81 Å and all at 3.83 Å", "energy_meV_per_magnetic_atom": 1.7}, {"order": "spins opposed in none of the Ti–Ti pairs at 3.12 Å, 2/3 at 3.16 Å, 1/4 at 3.19 Å, none at 3.23 Å, none at 3.77 Å, 1/6 at 3.81 Å and all at 3.83 Å", "energy_meV_per_magnetic_atom": 1.7}]}, "structure": {"cell": {"a": 7.536, "b": 10.024, "c": 10.569, "beta": 109.93}, "sites": [["Mg", "1a", 0, 0, 0], ["Mg", "1b", 0.3117, 0.5, 0.541], ["Ti", "1a", 0.0039, 0, 0.5018], ["Ti", "1a", 0.4892, 0, 0.2444], ["Ti", "1a", 0.5077, 0, 0.7462], ["Ti", "1b", 0.3003, 0.5, 0.0379], ["Ti", "1b", 0.8022, 0.5, 0.7887], ["Ti", "1b", 0.8043, 0.5, 0.2861], ["Ti", "2c", 0.3314, 0.1858, 0.9943], ["Ti", "2c", 0.336, 0.191, 0.498], ["Ti", "2c", 0.4678, 0.3127, 0.7947], ["Ti", "2c", 0.4693, 0.3122, 0.292], ["Ti", "2c", 0.8328, 0.1843, 0.2458], ["Ti", "2c", 0.8401, 0.1864, 0.7453], ["Ti", "2c", 0.9672, 0.3098, 0.0436], ["Ti", "2c", 0.974, 0.3182, 0.5406], ["O", "1a", 0.284, 0, 0.0653], ["O", "1a", 0.2971, 0, 0.5592], ["O", "1a", 0.7865, 0, 0.3205], ["O", "1a", 0.7949, 0, 0.8088], ["O", "1b", 0.0107, 0.5, 0.9739], ["O", "1b", 0.0187, 0.5, 0.4655], ["O", "1b", 0.5101, 0.5, 0.2254], ["O", "1b", 0.5195, 0.5, 0.7303], ["O", "2c", 0.0543, 0.1908, 0.9077], ["O", "2c", 0.0652, 0.1822, 0.4177], ["O", "2c", 0.2411, 0.3239, 0.1325], ["O", "2c", 0.2604, 0.315, 0.6295], ["O", "2c", 0.3794, 0.3707, 0.926], ["O", "2c", 0.3852, 0.3615, 0.4294], ["O", "2c", 0.421, 0.1347, 0.3588], ["O", "2c", 0.4326, 0.134, 0.8521], ["O", "2c", 0.5472, 0.1826, 0.1623], ["O", "2c", 0.5644, 0.1817, 0.6573], ["O", "2c", 0.7392, 0.3196, 0.3713], ["O", "2c", 0.7446, 0.3171, 0.8759], ["O", "2c", 0.8737, 0.3694, 0.1727], ["O", "2c", 0.8763, 0.3638, 0.6799], ["O", "2c", 0.926, 0.1405, 0.1065], ["O", "2c", 0.9311, 0.1316, 0.6148]], "relaxed_in": "r²SCAN+U (U = 1.4 eV on Ti)", "starting_structure": "a calculated one from the Materials Project"}, "ground_state": {"method": "r²SCAN+U", "program": "dft", "energy_above_hull_meV_per_atom": 1}, "notes_on_the_results": {"notes": ["By their coarse meshes of k-points, the list's energies can be several meV off.", "The runs in the list of orders had another structure, spin state or filling of the orbitals than the ground state, so their energies don't measure the coupling of its spins.", "The crystal's relaxation began in space group P2_1/m with 64 atoms in the primitive cell, and didn't keep that symmetry.", "The magnetic order is undecided, since the runs disagree on how the lowest states rank. One of them has opposed spins and no net moment, and the values are for another. Spins are opposed in all of the Ti2–Ti7 pairs at 3.12 Å and in all of the Ti14–Ti6 pairs at 3.14 Å. The pairs that O bridges at over 140° are Ti–O–Ti at 3.77 Å (150°) and 3.81 Å (146 to 152°), all parallel.", "This is the lowest state found from 58 collinear starts. The list's distances and energies, per magnetic atom, are from rougher runs with fewer k-points, on the structure to which parallel spins first relaxed. The order that ends lowest has all at 3.12 Å, all at 3.16 Å, 1/4 at 3.19 Å, all at 3.23 Å, none at 3.77 Å, 1/4 at 3.81 Å and none at 3.83 Å opposed. The comparison of the orders puts this state 3.4 meV per magnetic atom below parallel spins. In the rougher runs, an opposed order at +1.7 meV per magnetic atom has a gap in r²SCAN+U that is 0.10 eV wider than parallel spins'. The comparison of the orders leaves out another run of the search, which is ferrimagnetic, with a net 2.0 μB per formula unit, and lies within 0.1 meV per magnetic atom of this state, though it is from another build of the DFT code. The list leaves out further states, from +2.1 up. The atoms that count as magnetic here are 6/11 of the Ti.", "This order ends lower than any in the list, after a relaxation that shifts atoms by up to 0.15 Å.", "Parallel spins gain 21 meV per magnetic atom in a state that another run of the search reached, and that their final run lacks. The comparison of the orders is with that run, which is from another build of the DFT code. So the difference isn't counted as a coupling of the spins, and parallel ones may lie lower still.", "The electrons with a U may settle in several states, and this is the lowest that a search found in this cell. The orbitals with a U have less symmetry than the starting structure, and the atoms were free to follow."]}}